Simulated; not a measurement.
{"formula": "Zr12ZnIn3", "space_group": "P4/mmm", "property": "plasma frequency and Fermi velocity", "method": {"name": "r²SCAN", "program": "The DFT code and BoltzTraP2 26.3.1", "known_error": "In our tests on 28 metals, its plasma frequencies missed the measured ones by 13% in the median and were mostly too high, most of all in the magnets Fe and FeSn, at 1.7 and 2.6 times the measured."}, "notes": ["BoltzTraP2 interpolated the bands from 1012 irreducible k-points. The sums over the Fermi surface are at 300 K, without spin–orbit coupling. The plasma frequency is Drude's, unscreened. All electrons are taken to have one mean free path λ, which isn't calculated. Correlations that make electrons heavier are left out."], "structure": {"cell": {"a": 4.439, "c": 17.714}, "sites": [["Zr", "1a", 0, 0, 0], ["Zr", "1b", 0, 0, 0.5], ["Zr", "2g", 0, 0, 0.2463], ["Zr", "4i", 0, 0.5, 0.1196], ["Zr", "4i", 0, 0.5, 0.3734], ["Zn", "1c", 0.5, 0.5, 0], ["In", "1d", 0.5, 0.5, 0.5], ["In", "2h", 0.5, 0.5, 0.2461]], "relaxed_in": "r²SCAN", "starting_structure": "a calculated one from the Alexandria database"}, "values": {"plasma_frequency_eV": 3.23, "rms_fermi_velocity_1e5_m_per_s": 3.17, "resistivity_times_mean_free_path_1e-16_ohm_m2": 15.8, "lowest_plasma_frequency_eV": 3.22, "highest_plasma_frequency_eV": 3.26, "resistivity_times_mean_free_path_along_best_axis_1e-16_ohm_m2": 15.8, "resistivity_times_mean_free_path_along_worst_axis_1e-16_ohm_m2": 16.0}, "ground_state": {"method": "r²SCAN", "program": "dft", "energy_above_hull_meV_per_atom": 10, "magnetic_order": "none"}, "notes_on_the_results": {"notes": ["The plasma frequency is 3.22 eV in the ab plane and 3.26 along c, with a root mean square of 3.23. On their own k-mesh, these sums have 0.87 states per eV and atom at the Fermi level.", "The resistivity times λ is 15.8 × 10⁻¹⁶ Ω m² in the ab plane and 16.0 along c, with a harmonic mean of 15.8."]}, "run_times": {"this_property": ["r²SCAN single point with band energies, 9 runs (16 atoms, 243 k-points): from 12 s (bands at 40 k-points) to 73 s (bands at 1,012 k-points) on 16 vCPUs (AMD EPYC), summing to 5.0 min.", "BoltzTraP2, band interpolation and Boltzmann transport, 5 runs (16 atoms, 12 bands): from 2 s (40 irreducible k-points) to 11 s (1,012 irreducible k-points) on 4 vCPUs (AMD EPYC), summing to 24 s.", "Together these used 81 vCPU-minutes."]}}